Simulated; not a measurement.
{"formula": "Cs3CaPb2Cl9", "space_group": "P-3m1", "property": "orbital make-up of the electronic states", "method": {"name": "r²SCAN+rVV10, with Löwdin's projections of the states", "program": "our DFT code", "known_error": "In our tests on 61 crystals, our DFT code and VASP agreed within 0.05 eV on a centre and 1 point on a share nine times in ten, but another choice of orbitals often changes a share by 10 to 60% of itself, and typically moves a centre by 0.1 eV, or by 0.3 for an early metal's d and 0.7 for a metal's p."}, "notes": ["Our DFT code projects the states on free atoms' orbitals, made orthogonal by Löwdin's method, and our own script averages over energy, so counts and shares are approximate.", "A shell's centre is the mean energy of the middle 80% of its filled states, over all its element's atoms, and its marks are the means around their 10% and 90% points. Its count includes its share of the bonds, so a formally empty shell has one too.", "Energies are from the valence-band top, and states are counted down to −17 eV. A shell may have gaps between its marks, so its centre is a mean and needn't be a level. Weight in a distant band can pull a mark far out, and the centre too.", "The shares of the highest filled and the lowest empty state are means over any states that are degenerate with them. Those within 0.3 eV can differ, since a flatter band nearby can outweigh that state.", "The rest of the states lies in shells that aren't named, such as most elements' outer s, or in no orbital, as between the atoms. Most metals' empty p shells aren't projected on, so their neighbours' counts and shares take in part of that weight.", "The empty d shell of Ca is projected on for the shares, and not for the counts.", "The empty d shell of Cs isn't projected on, so the other atoms' shares take in part of that weight.", "The d shell of Ca is wide enough to take in part of the neighbours' states, so its weight in the filled states can be too high.", "These states are calculated without spin–orbit coupling, which would split Cs 5p and Pb 6p.", "The remaining notes are on the crystal's structure and ground state.", "Without spin–orbit coupling, the gap in r²SCAN+rVV10 of a halide of Tl or Pb is typically about 10% too narrow.", "With spin–orbit coupling a gap in r²SCAN+rVV10 is usually too narrow, so it needn't be nearer the real one than the gap without."], "structure": {"cell": {"a": 7.839, "c": 9.601}, "sites": [["Cs", "1a", 0, 0, 0], ["Cs", "2d", "1/3", "2/3", 0.3343], ["Ca", "1b", 0, 0, 0.5], ["Pb", "2d", "1/3", "2/3", 0.8267], ["Cl", "3e", 0.5, 0, 0], ["Cl", "6i", 0.1613, 0.8387, 0.6608]], "relaxed_in": "r²SCAN+rVV10", "starting_structure": "a calculated one from the Alexandria database"}, "values": {"filled_shells": {"Cs 5p": {"electrons_per_atom": 6.0, "centre_eV": -7.36, "lower_mark_eV": -7.4, "upper_mark_eV": -7.3}, "Pb 6s": {"electrons_per_atom": 2.0, "centre_eV": -6.02, "lower_mark_eV": -8.7, "upper_mark_eV": -0.5}, "Pb 6p": {"electrons_per_atom": 1.3, "centre_eV": null, "lower_mark_eV": null, "upper_mark_eV": -2.4}, "Cl 3p": {"electrons_per_atom": 5.7, "centre_eV": -2.15, "lower_mark_eV": -3.4, "upper_mark_eV": -1.4}}, "shares_within_0.3_eV_of_the_valence_band_top_percent": {"Cl 3p": 65, "Pb 6s": 28, "Pb 6p": 3, "Ca 3d": 1, "the rest": 3}, "shares_within_0.3_eV_of_the_conduction_band_bottom_percent": {"Pb 6p": 74, "Cl 3p": 7, "Ca 3d": 3, "the rest": 16}, "shares_of_the_highest_filled_state_percent": {"Cl 3p": 66, "Pb 6s": 29, "Pb 6p": 2, "the rest": 2}, "shares_of_the_lowest_empty_state_percent": {"Pb 6p": 72, "Ca 3d": 4, "Cl 3p": 3, "the rest": 21}}, "ground_state": {"method": "r²SCAN+rVV10", "program": "our DFT code", "energy_above_hull_meV_per_atom": 23, "magnetic_order": "none"}, "notes_on_the_results": {"notes": ["Part of Pb 6p lies far down, among the s bands, which pull its lower mark down to −14.5 eV, and can pull its centre too, which comes out at −5.37 eV, so neither is given as a value.", "The highest energy at which Cs 5p holds most of the states is −7.28 eV, and the next band begins 0.10 eV above that."]}, "run_times": {"this_property": ["Our DFT code, r²SCAN+rVV10 single point with density of states, 2 runs (15 atoms, 48 k-points, 384-point k-mesh for the density of states): 18 to 21 s each on 16 vCPUs.", "Of these, the runs added for the analysis of the shells (methods run: r²SCAN+rVV10) used 5.6 vCPU-minutes.", "Of these, the runs added for the analysis of the band edges (methods run: r²SCAN+rVV10) used 4.8 vCPU-minutes.", "A calculation may also rest on runs that weren't added for it."]}}